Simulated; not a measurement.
{"formula": "Ge(SO4)2", "space_group": "C2/c", "property": "shifts of the vibrations at Γ with pressure", "method": {"name": "harmonic modes at Γ, from force constants by displacements in r²SCAN+rVV10, in cells with 2% less and more volume, with the shape and atoms relaxed", "program": "The DFT code, with our own scripts for the modes and their slopes", "known_error": "In our tests on 14 insulators without moments, half of 62 measured slopes, all under 10 cm⁻¹ per GPa, were met within 0.4, and nine in ten within 1.1."}, "notes": ["A Grüneisen parameter is −d ln ν/d ln V, and a slope is that times the frequency over the bulk modulus, both at zero pressure and 0 K.", "In our tests, two codes' Grüneisen parameters differed by up to 0.15 for lines above 170 cm⁻¹, and mostly by up to 0.4 for those from 90 to 150, and none under 90 was compared. For a line near 90 cm⁻¹ that pressure softens fast, they were −5.9 and −4.4.", "Polar modes are taken at their transverse frequencies.", "The cell's angles change too, so the axes' changes needn't add up to the volume's.", "The remaining notes are on the crystal's structure and ground state.", "The gap in r²SCAN+rVV10 is typically 20 to 30% too narrow, by our tests."], "structure": {"cell": {"a": 12.419, "b": 6.694, "c": 8.568, "beta": 127.56}, "sites": [["Ge", "4e", 0, 0.0124, 0.25], ["S", "8f", 0.0892, 0.2385, 0.5446], ["O", "8f", 0.0532, 0.2194, 0.1474], ["O", "8f", 0.0869, 0.1871, 0.7147], ["O", "8f", 0.1536, 0.0632, 0.511], ["O", "8f", 0.1535, 0.4249, 0.5804]], "relaxed_in": "r²SCAN+rVV10", "starting_structure": "a calculated one from the Alexandria database"}, "values": {"highest_mode_slope_cm-1_per_GPa": 1.4, "highest_mode_gruneisen_parameter": 0.01, "least_gruneisen_parameter_of_modes_from_50_cm-1": -0.05, "modes": [{"frequency_cm-1": 70, "symmetry": "Bg", "allowed_in": "Raman", "gruneisen_parameter": 4.3, "slope_cm-1_per_GPa": 24.3, "kinetic_energy_and_motion": "O 71%, S 27%; shifts SO₄ groups"}, {"frequency_cm-1": 92, "symmetry": "Ag", "allowed_in": "Raman", "gruneisen_parameter": 1.7, "slope_cm-1_per_GPa": 12.9, "kinetic_energy_and_motion": "O 55%, Ge 29%, S 16%"}, {"frequency_cm-1": 98, "symmetry": "Bg", "allowed_in": "Raman", "gruneisen_parameter": 0.6, "slope_cm-1_per_GPa": 4.5, "kinetic_energy_and_motion": "Ge 54%, O 41%"}, {"frequency_cm-1": 115, "symmetry": "Ag", "allowed_in": "Raman", "gruneisen_parameter": 2.2, "slope_cm-1_per_GPa": 20.4, "kinetic_energy_and_motion": "O 70%, S 21%"}, {"frequency_cm-1": 119, "symmetry": "Bu", "allowed_in": "infrared", "gruneisen_parameter": 0.9, "slope_cm-1_per_GPa": 8.5, "kinetic_energy_and_motion": "O 59%, S 21%, Ge 20%"}, {"frequency_cm-1": 128, "symmetry": "Au", "allowed_in": "infrared", "gruneisen_parameter": 1.2, "slope_cm-1_per_GPa": 12.5, "kinetic_energy_and_motion": "O 60%, S 35%; shifts SO₄ groups"}, {"frequency_cm-1": 159, "symmetry": "Bu", "allowed_in": "infrared", "gruneisen_parameter": 1.0, "slope_cm-1_per_GPa": 13.4, "kinetic_energy_and_motion": "O 88%; turns SO₄ groups"}, {"frequency_cm-1": 175, "symmetry": "Bg", "allowed_in": "Raman", "gruneisen_parameter": 0.45, "slope_cm-1_per_GPa": 6.4, "kinetic_energy_and_motion": "O 89%; turns SO₄ groups"}, {"frequency_cm-1": 192, "symmetry": "Bg", "allowed_in": "Raman", "gruneisen_parameter": 0.33, "slope_cm-1_per_GPa": 5.2, "kinetic_energy_and_motion": "O 47%, S 32%, Ge 21%; shifts SO₄ groups"}, {"frequency_cm-1": 193, "symmetry": "Au", "allowed_in": "infrared", "gruneisen_parameter": 1.08, "slope_cm-1_per_GPa": 17.0, "kinetic_energy_and_motion": "O 99%; turns SO₄ groups"}, {"frequency_cm-1": 193, "symmetry": "Bg", "allowed_in": "Raman", "gruneisen_parameter": 0.73, "slope_cm-1_per_GPa": 11.6, "kinetic_energy_and_motion": "O 68%, Ge 19%"}, {"frequency_cm-1": 206, "symmetry": "Ag", "allowed_in": "Raman", "gruneisen_parameter": -0.05, "slope_cm-1_per_GPa": -0.8, "kinetic_energy_and_motion": "O 84%; turns SO₄ groups"}, {"frequency_cm-1": 233, "symmetry": "Ag", "allowed_in": "Raman", "gruneisen_parameter": 0.63, "slope_cm-1_per_GPa": 11.9, "kinetic_energy_and_motion": "O 64%, S 25%; shifts SO₄ groups"}, {"frequency_cm-1": 235, "symmetry": "Au", "allowed_in": "infrared", "gruneisen_parameter": 0.2, "slope_cm-1_per_GPa": 3.9, "kinetic_energy_and_motion": "O 85%; turns SO₄ groups"}, {"frequency_cm-1": 235, "symmetry": "Bu", "allowed_in": "infrared", "gruneisen_parameter": 0.48, "slope_cm-1_per_GPa": 9.2, "kinetic_energy_and_motion": "O 76%, Ge 20%; turns SO₄ groups"}, {"frequency_cm-1": 236, "symmetry": "Bg", "allowed_in": "Raman", "gruneisen_parameter": 0.9, "slope_cm-1_per_GPa": 17.3, "kinetic_energy_and_motion": "O 84%; turns SO₄ groups"}, {"frequency_cm-1": 273, "symmetry": "Au", "allowed_in": "infrared", "gruneisen_parameter": 0.26, "slope_cm-1_per_GPa": 5.7, "kinetic_energy_and_motion": "O 72%, S 18%; shifts SO₄ groups"}, {"frequency_cm-1": 275, "symmetry": "Ag", "allowed_in": "Raman", "gruneisen_parameter": 0.28, "slope_cm-1_per_GPa": 6.3, "kinetic_energy_and_motion": "O 81%; turns SO₄ groups"}, {"frequency_cm-1": 284, "symmetry": "Bu", "allowed_in": "infrared", "gruneisen_parameter": 0.33, "slope_cm-1_per_GPa": 7.6, "kinetic_energy_and_motion": "O 52%, Ge 42%"}, {"frequency_cm-1": 300, "symmetry": "Ag", "allowed_in": "Raman", "gruneisen_parameter": 0.4, "slope_cm-1_per_GPa": 9.8, "kinetic_energy_and_motion": "O 65%, Ge 30%"}, {"frequency_cm-1": 307, "symmetry": "Bg", "allowed_in": "Raman", "gruneisen_parameter": 0.03, "slope_cm-1_per_GPa": 0.9, "kinetic_energy_and_motion": "O 63%, Ge 24%"}, {"frequency_cm-1": 309, "symmetry": "Bu", "allowed_in": "infrared", "gruneisen_parameter": 0.49, "slope_cm-1_per_GPa": 12.5, "kinetic_energy_and_motion": "O 87%; turns SO₄ groups"}, {"frequency_cm-1": 312, "symmetry": "Au", "allowed_in": "infrared", "gruneisen_parameter": 0.54, "slope_cm-1_per_GPa": 13.7, "kinetic_energy_and_motion": "O 88%; turns SO₄ groups"}, {"frequency_cm-1": 322, "symmetry": "Ag", "allowed_in": "Raman", "gruneisen_parameter": 0.34, "slope_cm-1_per_GPa": 9.0, "kinetic_energy_and_motion": "O 71%, S 28%; shifts SO₄ groups"}, {"frequency_cm-1": 368, "symmetry": "Bg", "allowed_in": "Raman", "gruneisen_parameter": 0.35, "slope_cm-1_per_GPa": 10.4, "kinetic_energy_and_motion": "O 96%; bends SO₄ groups"}, {"frequency_cm-1": 373, "symmetry": "Bu", "allowed_in": "infrared", "gruneisen_parameter": 0.01, "slope_cm-1_per_GPa": 0.5, "kinetic_energy_and_motion": "O 63%, Ge 29%"}, {"frequency_cm-1": 377, "symmetry": "Ag", "allowed_in": "Raman", "gruneisen_parameter": 0.19, "slope_cm-1_per_GPa": 6.0, "kinetic_energy_and_motion": "O 97%; bends SO₄ groups"}, {"frequency_cm-1": 394, "symmetry": "Bu", "allowed_in": "infrared", "gruneisen_parameter": 0.21, "slope_cm-1_per_GPa": 6.8, "kinetic_energy_and_motion": "O 82%; bends SO₄ groups"}, {"frequency_cm-1": 396, "symmetry": "Au", "allowed_in": "infrared", "gruneisen_parameter": 0.15, "slope_cm-1_per_GPa": 5.0, "kinetic_energy_and_motion": "O 65%, Ge 27%"}, {"frequency_cm-1": 407, "symmetry": "Au", "allowed_in": "infrared", "gruneisen_parameter": 0.22, "slope_cm-1_per_GPa": 7.3, "kinetic_energy_and_motion": "O 68%, Ge 24%"}, {"frequency_cm-1": 417, "symmetry": "Bg", "allowed_in": "Raman", "gruneisen_parameter": 0.15, "slope_cm-1_per_GPa": 5.1, "kinetic_energy_and_motion": "Ge 47%, O 42%"}, {"frequency_cm-1": 546, "symmetry": "Bu", "allowed_in": "infrared", "gruneisen_parameter": 0.04, "slope_cm-1_per_GPa": 1.6, "kinetic_energy_and_motion": "O 78%, S 22%; bends SO₄ groups"}, {"frequency_cm-1": 552, "symmetry": "Au", "allowed_in": "infrared", "gruneisen_parameter": 0.07, "slope_cm-1_per_GPa": 3.3, "kinetic_energy_and_motion": "O 81%, S 19%; bends SO₄ groups"}, {"frequency_cm-1": 570, "symmetry": "Bg", "allowed_in": "Raman", "gruneisen_parameter": 0.11, "slope_cm-1_per_GPa": 5.0, "kinetic_energy_and_motion": "O 91%; bends SO₄ groups"}, {"frequency_cm-1": 580, "symmetry": "Ag", "allowed_in": "Raman", "gruneisen_parameter": 0.13, "slope_cm-1_per_GPa": 6.3, "kinetic_energy_and_motion": "O 89%; bends SO₄ groups"}, {"frequency_cm-1": 582, "symmetry": "Au", "allowed_in": "infrared", "gruneisen_parameter": -0.01, "slope_cm-1_per_GPa": -0.6, "kinetic_energy_and_motion": "O 89%; bends SO₄ groups"}, {"frequency_cm-1": 586, "symmetry": "Bg", "allowed_in": "Raman", "gruneisen_parameter": 0.03, "slope_cm-1_per_GPa": 1.4, "kinetic_energy_and_motion": "O 75%, S 21%; bends SO₄ groups"}, {"frequency_cm-1": 589, "symmetry": "Ag", "allowed_in": "Raman", "gruneisen_parameter": 0.03, "slope_cm-1_per_GPa": 1.7, "kinetic_energy_and_motion": "O 92%; bends SO₄ groups"}, {"frequency_cm-1": 590, "symmetry": "Bu", "allowed_in": "infrared", "gruneisen_parameter": 0.09, "slope_cm-1_per_GPa": 4.4, "kinetic_energy_and_motion": "O 88%; bends SO₄ groups"}, {"frequency_cm-1": 597, "symmetry": "Au", "allowed_in": "infrared", "gruneisen_parameter": 0.12, "slope_cm-1_per_GPa": 5.9, "kinetic_energy_and_motion": "O 86%; bends SO₄ groups"}, {"frequency_cm-1": 597, "symmetry": "Ag", "allowed_in": "Raman", "gruneisen_parameter": 0.06, "slope_cm-1_per_GPa": 2.9, "kinetic_energy_and_motion": "O 80%; bends SO₄ groups"}, {"frequency_cm-1": 607, "symmetry": "Bu", "allowed_in": "infrared", "gruneisen_parameter": 0.06, "slope_cm-1_per_GPa": 2.8, "kinetic_energy_and_motion": "O 87%; bends SO₄ groups"}, {"frequency_cm-1": 615, "symmetry": "Bg", "allowed_in": "Raman", "gruneisen_parameter": -0.01, "slope_cm-1_per_GPa": -0.5, "kinetic_energy_and_motion": "O 86%; bends SO₄ groups"}, {"frequency_cm-1": 711, "symmetry": "Bg", "allowed_in": "Raman", "gruneisen_parameter": 0.04, "slope_cm-1_per_GPa": 2.2, "kinetic_energy_and_motion": "O 73%, S 26%; bends SO₄ groups"}, {"frequency_cm-1": 715, "symmetry": "Bu", "allowed_in": "infrared", "gruneisen_parameter": 0.01, "slope_cm-1_per_GPa": 0.4, "kinetic_energy_and_motion": "O 72%, S 26%; bends SO₄ groups"}, {"frequency_cm-1": 723, "symmetry": "Ag", "allowed_in": "Raman", "gruneisen_parameter": 0.06, "slope_cm-1_per_GPa": 3.4, "kinetic_energy_and_motion": "O 75%, S 23%; bends SO₄ groups"}, {"frequency_cm-1": 737, "symmetry": "Au", "allowed_in": "infrared", "gruneisen_parameter": 0.01, "slope_cm-1_per_GPa": 0.8, "kinetic_energy_and_motion": "O 85%; bends SO₄ groups"}, {"frequency_cm-1": 896, "symmetry": "Ag", "allowed_in": "Raman", "gruneisen_parameter": 0.04, "slope_cm-1_per_GPa": 3.0, "kinetic_energy_and_motion": "O 66%, S 34%; stretches S–O antisymmetrically"}, {"frequency_cm-1": 905, "symmetry": "Au", "allowed_in": "infrared", "gruneisen_parameter": 0.0, "slope_cm-1_per_GPa": 0.4, "kinetic_energy_and_motion": "O 80%, S 19%; stretches S–O"}, {"frequency_cm-1": 915, "symmetry": "Bg", "allowed_in": "Raman", "gruneisen_parameter": 0.03, "slope_cm-1_per_GPa": 2.0, "kinetic_energy_and_motion": "O 85%; stretches S–O"}, {"frequency_cm-1": 918, "symmetry": "Bu", "allowed_in": "infrared", "gruneisen_parameter": 0.03, "slope_cm-1_per_GPa": 2.1, "kinetic_energy_and_motion": "O 81%, S 19%; stretches S–O"}, {"frequency_cm-1": 949, "symmetry": "Bu", "allowed_in": "infrared", "gruneisen_parameter": 0.0, "slope_cm-1_per_GPa": -0.4, "kinetic_energy_and_motion": "O 72%, S 27%; stretches S–O"}, {"frequency_cm-1": 962, "symmetry": "Ag", "allowed_in": "Raman", "gruneisen_parameter": 0.05, "slope_cm-1_per_GPa": 3.8, "kinetic_energy_and_motion": "O 86%; stretches S–O"}, {"frequency_cm-1": 963, "symmetry": "Bg", "allowed_in": "Raman", "gruneisen_parameter": 0.08, "slope_cm-1_per_GPa": 5.9, "kinetic_energy_and_motion": "O 65%, S 35%; stretches S–O antisymmetrically"}, {"frequency_cm-1": 972, "symmetry": "Au", "allowed_in": "infrared", "gruneisen_parameter": 0.08, "slope_cm-1_per_GPa": 6.3, "kinetic_energy_and_motion": "O 74%, S 26%; stretches S–O"}, {"frequency_cm-1": 993, "symmetry": "Bg", "allowed_in": "Raman", "gruneisen_parameter": 0.01, "slope_cm-1_per_GPa": 0.4, "kinetic_energy_and_motion": "O 67%, S 32%; stretches S–O antisymmetrically"}, {"frequency_cm-1": 1002, "symmetry": "Bu", "allowed_in": "infrared", "gruneisen_parameter": 0.03, "slope_cm-1_per_GPa": 2.7, "kinetic_energy_and_motion": "O 61%, S 39%; stretches S–O antisymmetrically"}, {"frequency_cm-1": 1026, "symmetry": "Ag", "allowed_in": "Raman", "gruneisen_parameter": -0.02, "slope_cm-1_per_GPa": -1.6, "kinetic_energy_and_motion": "O 66%, S 34%; stretches S–O antisymmetrically"}, {"frequency_cm-1": 1111, "symmetry": "Au", "allowed_in": "infrared", "gruneisen_parameter": -0.04, "slope_cm-1_per_GPa": -3.2, "kinetic_energy_and_motion": "O 61%, S 39%; stretches S–O antisymmetrically"}, {"frequency_cm-1": 1381, "symmetry": "Bu", "allowed_in": "infrared", "gruneisen_parameter": 0.01, "slope_cm-1_per_GPa": 1.0, "kinetic_energy_and_motion": "O 59%, S 41%; stretches S–O antisymmetrically"}, {"frequency_cm-1": 1383, "symmetry": "Au", "allowed_in": "infrared", "gruneisen_parameter": 0.01, "slope_cm-1_per_GPa": 1.4, "kinetic_energy_and_motion": "O 59%, S 41%; stretches S–O antisymmetrically"}, {"frequency_cm-1": 1386, "symmetry": "Ag", "allowed_in": "Raman", "gruneisen_parameter": -0.01, "slope_cm-1_per_GPa": -1.6, "kinetic_energy_and_motion": "O 58%, S 42%; stretches S–O antisymmetrically"}, {"frequency_cm-1": 1390, "symmetry": "Bg", "allowed_in": "Raman", "gruneisen_parameter": 0.01, "slope_cm-1_per_GPa": 1.4, "kinetic_energy_and_motion": "O 58%, S 42%; stretches S–O antisymmetrically"}], "bulk_modulus_GPa": 12, "percent_change_of_axes_for_1_percent_of_volume": {"a": 0.24, "b": 0.53, "c": 0.01}}, "ground_state": {"method": "r²SCAN+rVV10", "program": "dft", "energy_above_hull_meV_per_atom": 67, "magnetic_order": "none"}, "notes_on_the_results": {"notes": ["A separate calculation of its harmonic spectrum, by frozen waves, found no imaginary mode at its own wavevectors.", "The remaining notes are on the crystal's structure and ground state.", "The crystal lies 67 meV per atom above another structure of this formula, one from our own calculations in space group P-3, whose strongest bonds, judged by their lengths, form layers."]}, "run_times": {"this_property": ["r²SCAN+rVV10 relaxation in a fixed cell, 7 runs (22 atoms, 144 k-points): from 11 s (1 step) to 44 s (6 steps) on 16 vCPUs (AMD EPYC), summing to 2.8 min.", "r²SCAN+rVV10 finite-difference Γ-point phonons with their ground state, 3 runs (22 atoms, 36 k-points): 2.5 to 5.0 min each on 16 vCPUs (Intel Xeon), summing to 10 min.", "Together these used 3.5 vCPU-hours."]}}